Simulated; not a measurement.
{"formula": "CuAlCl4", "space_group": "P-42c", "property": "Bader charges", "method": {"name": "r²SCAN, with Bader's analysis of the density", "program": "our DFT code", "known_error": "In our tests on over 100 crystals, our DFT code's and VASP's mean charges of an element differed by 0.01 e in the median, and by about 0.3 e at most, in perchlorates, where our DFT code's match a calculation with all the electrons."}, "notes": ["A Bader charge is not an oxidation state: in a salt it's usually smaller, and in an alloy it also counts how the atoms share the space.", "Our own script averages the atoms' charges, and gives any maximum of the density on a bond between two like atoms of a non-metal or metalloid to those atoms.", "The remaining notes are on the crystal's structure and ground state.", "r²SCAN puts Cu's and Ag's filled d levels too high, so such a compound's gap is typically 1 to 2 eV too narrow, and can close."], "values": {"mean_charges_e": {"Cu": 0.66, "Al": 2.45, "Cl": -0.78}, "mean_basin_volumes_Å3": {"Cu": 15.1, "Al": 4.6, "Cl": 32.0}}, "structure": {"cell": {"a": 5.432, "c": 10.016}, "sites": [["Cu", "2e", 0, 0, 0], ["Al", "2b", 0.5, 0, 0.25], ["Cl", "8n", 0.2329, 0.2711, 0.6278]], "relaxed_in": "r²SCAN", "starting_structure": "a calculated one from the Materials Project"}, "ground_state": {"method": "r²SCAN", "program": "our DFT code", "energy_above_hull_meV_per_atom": 0, "magnetic_order": "none"}, "run_times": {"this_property": ["Our DFT code, r²SCAN single point with Bader charges (12 atoms, 128 k-points): 17 s on 4 vCPUs (AMD EPYC)."]}}